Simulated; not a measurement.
{"material": "amorphous Sr₀.₆Ti₀.₄O₁.₄ on 4H-SiC", "family": "amorphous insulators on GaN and silicon carbide", "design": {"channel": "4H-SiC", "host": "Sr", "guest": "Ti", "share": 0.4, "nitrogen": 0}, "what": "one periodic stack of amorphous Sr₀.₆Ti₀.₄O₁.₄ and 4H-SiC(0001), with two interfaces", "formula": "Sr24Ti16C120H24O68Si120", "method": "Quenched from the melt with the learned potential PET-MAD, and partly relaxed in r²SCAN with the channel's inner planes held. The barriers use this stack's line-up, HSE06 edges for the channel, and dielectric-dependent PBE0 edges for the vibrating glass. The channel is two mirrored halves, whose backs are capped with hydrogen and face each other across a gap.", "check_against_measurements": {"summary": "Barriers for holes were compared with 18 photoemission values from three groups, mostly of simple oxides on GaN. A change of insulator within one group's values was 0.63 eV off, against 1.03 eV for predicting no change, but among the metal oxides alone it was hardly better than predicting no change. Barriers for electrons failed the same check (1.6 eV off, no better than no change), and oxynitrides, the interface's own dipole and the other properties are unchecked.", "properties": {"barrier for holes": {"bar": "missed, with an error in a change of 0.63 eV, where 0.5 was allowed and predicting no change gives 1.03", "least_change_taken_as_resolved": "0.65 eV"}}, "failed": {"barrier for electrons": "an error in a change of 1.63 eV, against a bar of 0.50 and 1.60 for predicting no change"}}, "known_limit": "Against 12 measured cases on GaN and SiC, ten of this method's conduction edges were within about 0.8 eV, as often high as low. MgO's was about 3 eV too low, and that of an oxide of Al and Ti 1.5 eV too high. So a change in the barrier for electrons between insulators was no better than predicting none.", "caveats": ["By our own rule, a cell is partly crystallised if its cations' strongest Bragg peak is over half a perfect crystal's. Glassy ones have 0.15 to 0.4 of it, and some lie between.", "The hybrid's gaps of these glasses can miss those of real films by about 2 eV either way. Silica's is 9.9 eV against a measured 8.9 (Afanas'ev and Stesmans, 2000), and MgO's barriers on GaN are 2.3 eV for holes and 0.1 for electrons, against a measured 1.2 and 2.8 (Supardan and colleagues, 2019)."], "quench_ps": 13.8, "partly_crystallised": false, "strongest_bragg_peak_of_the_cations": 0.259, "barriers_ev": {"electrons": -0.584, "holes": 3.283}, "r2scan_gap_at_one_k_point_ev": 1.369, "largest_force_left_ev_angstrom": 0.116, "structure_from_learned_potential": {"lattice_angstrom": [[9.228, 5.328, 0.0], [-9.228, 5.328, 0.0], [0.0, 0.0, 48.127]], "sites_fractional": [["Si", 0.9979, 0.5094, 0.5698], ["Si", 0.1685, 0.8335, 0.5596], ["Si", 0.0051, 0.0012, 0.5722], ["Si", 0.1649, 0.3322, 0.5711], ["Si", 0.3287, 0.6602, 0.5702], ["Si", 0.3365, 0.1668, 0.5714], ["Si", 0.4992, 0.4993, 0.57], ["Si", 0.6645, 0.8338, 0.5701], ["Si", 0.4946, 0.9895, 0.5706], ["Si", 0.6684, 0.3416, 0.5706], ["Si", 0.8268, 0.6647, 0.5688], ["Si", 0.8323, 0.17, 0.5729], ["C", 0.1675, 0.6665, 0.5548], ["C", 0.3349, 0.0015, 0.5559], ["C", 0.1683, 0.1658, 0.5576], ["C", 0.3319, 0.4967, 0.5567], ["C", 0.4965, 0.8283, 0.556], ["C", 0.4992, 0.3332, 0.5566], ["C", 0.664, 0.6669, 0.556], ["C", 0.8367, 0.0031, 0.5583], ["C", 0.6633, 0.1661, 0.5587], ["C", 0.8318, 0.5029, 0.5554], ["C", 0.9986, 0.832, 0.5567], ["C", 0.9984, 0.3375, 0.5581], ["Si", 0.167, 0.6655, 0.5159], ["Si", 0.3351, 0.0018, 0.5163], ["Si", 0.1669, 0.1671, 0.5181], ["Si", 0.3335, 0.4992, 0.5176], ["Si", 0.4998, 0.8323, 0.5174], ["Si", 0.4996, 0.3335, 0.5176], ["Si", 0.6653, 0.6661, 0.5172], ["Si", 0.8344, 0.0017, 0.5184], ["Si", 0.6666, 0.1665, 0.5185], ["Si", 0.8323, 0.4997, 0.5169], ["Si", 0.9985, 0.8332, 0.5165], ["Si", 0.9991, 0.3334, 0.5183], ["C", 0.1667, 0.5, 0.5041], ["C", 0.3333, 0.8333, 0.5041], ["C", 0.1667, 1.0, 0.5041], ["C", 0.3333, 0.3333, 0.5041], ["C", 0.5, 0.6667, 0.5041], ["C", 0.5, 0.1667, 0.5041], ["C", 0.6667, 0.5, 0.5041], ["C", 0.8333, 0.8333, 0.5041], ["C", 0.6667, 1.0, 0.5041], ["C", 0.8333, 0.3333, 0.5041], ["C", 0.0, 0.6667, 0.5041], ["C", 0.0, 0.1667, 0.5041], ["Si", 0.1667, 0.5, 0.4648], ["Si", 0.3333, 0.8333, 0.4648], ["Si", 0.1667, 1.0, 0.4648], ["Si", 0.3333, 0.3333, 0.4648], ["Si", 0.5, 0.6667, 0.4648], ["Si", 0.5, 0.1667, 0.4648], ["Si", 0.6667, 0.5, 0.4648], ["Si", 0.8333, 0.8333, 0.4648], ["Si", 0.6667, 1.0, 0.4648], ["Si", 0.8333, 0.3333, 0.4648], ["Si", 0.0, 0.6667, 0.4648], ["Si", 0.0, 0.1667, 0.4648], ["C", 0.1667, 0.6667, 0.4517], ["C", 0.3333, 0.0, 0.4517], ["C", 0.1667, 0.1667, 0.4517], ["C", 0.3333, 0.5, 0.4517], ["C", 0.5, 0.8333, 0.4517], ["C", 0.5, 0.3333, 0.4517], ["C", 0.6667, 0.6667, 0.4517], ["C", 0.8333, 0.0, 0.4517], ["C", 0.6667, 0.1667, 0.4517], ["C", 0.8333, 0.5, 0.4517], ["C", 0.0, 0.8333, 0.4517], ["C", 0.0, 0.3333, 0.4517], ["Si", 0.1667, 0.6667, 0.4125], ["Si", 0.3333, 0.0, 0.4125], ["Si", 0.1667, 0.1667, 0.4125], ["Si", 0.3333, 0.5, 0.4125], ["Si", 0.5, 0.8333, 0.4125], ["Si", 0.5, 0.3333, 0.4125], ["Si", 0.6667, 0.6667, 0.4125], ["Si", 0.8333, 0.0, 0.4125], ["Si", 0.6667, 0.1667, 0.4125], ["Si", 0.8333, 0.5, 0.4125], ["Si", 0.0, 0.8333, 0.4125], ["Si", 0.0, 0.3333, 0.4125], ["C", 1.0, 0.5, 0.3995], ["C", 0.1667, 0.8333, 0.3995], ["C", 0.0, 0.0, 0.3995], ["C", 0.1667, 0.3333, 0.3995], ["C", 0.3333, 0.6667, 0.3995], ["C", 0.3333, 0.1667, 0.3995], ["C", 0.5, 0.5, 0.3995], ["C", 0.6667, 0.8333, 0.3995], ["C", 0.5, 1.0, 0.3995], ["C", 0.6667, 0.3333, 0.3995], ["C", 0.8333, 0.6667, 0.3995], ["C", 0.8333, 0.1667, 0.3995], ["Si", 1.0, 0.5, 0.3601], ["Si", 0.1667, 0.8333, 0.3601], ["Si", 0.0, 0.0, 0.3601], ["Si", 0.1667, 0.3333, 0.3601], ["Si", 0.3333, 0.6667, 0.3601], ["Si", 0.3333, 0.1667, 0.3601], ["Si", 0.5, 0.5, 0.3601], ["Si", 0.6667, 0.8333, 0.3601], ["Si", 0.5, 1.0, 0.3601], ["Si", 0.6667, 0.3333, 0.3601], ["Si", 0.8333, 0.6667, 0.3601], ["Si", 0.8333, 0.1667, 0.3601], ["C", 0.1667, 0.6667, 0.347], ["C", 0.3333, 0.0, 0.347], ["C", 0.1667, 0.1667, 0.347], ["C", 0.3333, 0.5, 0.347], ["C", 0.5, 0.8333, 0.347], ["C", 0.5, 0.3333, 0.347], ["C", 0.6667, 0.6667, 0.347], ["C", 0.8333, 0.0, 0.347], ["C", 0.6667, 0.1667, 0.347], ["C", 0.8333, 0.5, 0.347], ["C", 0.0, 0.8333, 0.347], ["C", 0.0, 0.3333, 0.347], ["H", 0.1667, 0.6667, 0.3248], ["H", 0.3333, 0.0, 0.3248], ["H", 0.1667, 0.1667, 0.3248], ["H", 0.3333, 0.5, 0.3248], ["H", 0.5, 0.8333, 0.3248], ["H", 0.5, 0.3333, 0.3248], ["H", 0.6667, 0.6667, 0.3248], ["H", 0.8333, 0.0, 0.3248], ["H", 0.6667, 0.1667, 0.3248], ["H", 0.8333, 0.5, 0.3248], ["H", 0.0, 0.8333, 0.3248], ["H", 0.0, 0.3333, 0.3248], ["Si", 0.9991, 0.5046, 0.9997], ["Si", 0.1689, 0.8372, 0.9976], ["Si", 0.995, 0.0008, 0.9994], ["Si", 0.169, 0.341, 0.9997], ["Si", 0.3336, 0.6666, 0.0003], ["Si", 0.3307, 0.1668, 0.0001], ["Si", 0.4994, 0.4981, 0.0008], ["Si", 0.6631, 0.8303, 0.0018], ["Si", 0.5049, 0.0025, 0.9996], ["Si", 0.6652, 0.3363, 0.0006], ["Si", 0.8294, 0.6655, 0.9985], ["Si", 0.8336, 0.1696, 0.0015], ["C", 0.1666, 0.6695, 0.0125], ["C", 0.3346, 0.0018, 0.0123], ["C", 0.1635, 0.1685, 0.0119], ["C", 0.3343, 0.5012, 0.0139], ["C", 0.4989, 0.833, 0.0136], ["C", 0.4971, 0.3314, 0.0139], ["C", 0.6652, 0.6659, 0.0135], ["C", 0.8303, 0.0002, 0.0135], ["C", 0.6686, 0.1708, 0.0135], ["C", 0.833, 0.502, 0.013], ["C", 0.9995, 0.8353, 0.0117], ["C", 0.0005, 0.3371, 0.0129], ["Si", 0.1664, 0.6675, 0.0518], ["Si", 0.3333, 0.0001, 0.0517], ["Si", 0.1662, 0.1669, 0.0519], ["Si", 0.3335, 0.5001, 0.0525], ["Si", 0.4995, 0.833, 0.0525], ["Si", 0.4993, 0.3327, 0.0526], ["Si", 0.6665, 0.6664, 0.0524], ["Si", 0.8329, 0.9998, 0.0526], ["Si", 0.6669, 0.1675, 0.0525], ["Si", 0.8336, 0.5007, 0.0521], ["Si", 0.0001, 0.8336, 0.0514], ["Si", 0.0003, 0.3344, 0.0523], ["C", 0.1667, 0.5, 0.0653], ["C", 0.3333, 0.8333, 0.0653], ["C", 0.1667, 1.0, 0.0653], ["C", 0.3333, 0.3333, 0.0653], ["C", 0.5, 0.6667, 0.0653], ["C", 0.5, 0.1667, 0.0653], ["C", 0.6667, 0.5, 0.0653], ["C", 0.8333, 0.8333, 0.0653], ["C", 0.6667, 1.0, 0.0653], ["C", 0.8333, 0.3333, 0.0653], ["C", 0.0, 0.6667, 0.0653], ["C", 0.0, 0.1667, 0.0653], ["Si", 0.1667, 0.5, 0.1046], ["Si", 0.3333, 0.8333, 0.1046], ["Si", 0.1667, 1.0, 0.1046], ["Si", 0.3333, 0.3333, 0.1046], ["Si", 0.5, 0.6667, 0.1046], ["Si", 0.5, 0.1667, 0.1046], ["Si", 0.6667, 0.5, 0.1046], ["Si", 0.8333, 0.8333, 0.1046], ["Si", 0.6667, 1.0, 0.1046], ["Si", 0.8333, 0.3333, 0.1046], ["Si", 0.0, 0.6667, 0.1046], ["Si", 0.0, 0.1667, 0.1046], ["C", 0.1667, 0.6667, 0.1177], ["C", 0.3333, 0.0, 0.1177], ["C", 0.1667, 0.1667, 0.1177], ["C", 0.3333, 0.5, 0.1177], ["C", 0.5, 0.8333, 0.1177], ["C", 0.5, 0.3333, 0.1177], ["C", 0.6667, 0.6667, 0.1177], ["C", 0.8333, 0.0, 0.1177], ["C", 0.6667, 0.1667, 0.1177], ["C", 0.8333, 0.5, 0.1177], ["C", 0.0, 0.8333, 0.1177], ["C", 0.0, 0.3333, 0.1177], ["Si", 0.1667, 0.6667, 0.157], ["Si", 0.3333, 0.0, 0.157], ["Si", 0.1667, 0.1667, 0.157], ["Si", 0.3333, 0.5, 0.157], ["Si", 0.5, 0.8333, 0.157], ["Si", 0.5, 0.3333, 0.157], ["Si", 0.6667, 0.6667, 0.157], ["Si", 0.8333, 0.0, 0.157], ["Si", 0.6667, 0.1667, 0.157], ["Si", 0.8333, 0.5, 0.157], ["Si", 0.0, 0.8333, 0.157], ["Si", 0.0, 0.3333, 0.157], ["C", 1.0, 0.5, 0.1699], ["C", 0.1667, 0.8333, 0.1699], ["C", 0.0, 0.0, 0.1699], ["C", 0.1667, 0.3333, 0.1699], ["C", 0.3333, 0.6667, 0.1699], ["C", 0.3333, 0.1667, 0.1699], ["C", 0.5, 0.5, 0.1699], ["C", 0.6667, 0.8333, 0.1699], ["C", 0.5, 1.0, 0.1699], ["C", 0.6667, 0.3333, 0.1699], ["C", 0.8333, 0.6667, 0.1699], ["C", 0.8333, 0.1667, 0.1699], ["Si", 1.0, 0.5, 0.2093], ["Si", 0.1667, 0.8333, 0.2093], ["Si", 0.0, 0.0, 0.2093], ["Si", 0.1667, 0.3333, 0.2093], ["Si", 0.3333, 0.6667, 0.2093], ["Si", 0.3333, 0.1667, 0.2093], ["Si", 0.5, 0.5, 0.2093], ["Si", 0.6667, 0.8333, 0.2093], ["Si", 0.5, 1.0, 0.2093], ["Si", 0.6667, 0.3333, 0.2093], ["Si", 0.8333, 0.6667, 0.2093], ["Si", 0.8333, 0.1667, 0.2093], ["C", 0.1667, 0.6667, 0.2224], ["C", 0.3333, 0.0, 0.2224], ["C", 0.1667, 0.1667, 0.2224], ["C", 0.3333, 0.5, 0.2224], ["C", 0.5, 0.8333, 0.2224], ["C", 0.5, 0.3333, 0.2224], ["C", 0.6667, 0.6667, 0.2224], ["C", 0.8333, 0.0, 0.2224], ["C", 0.6667, 0.1667, 0.2224], ["C", 0.8333, 0.5, 0.2224], ["C", 0.0, 0.8333, 0.2224], ["C", 0.0, 0.3333, 0.2224], ["H", 0.1667, 0.6667, 0.2446], ["H", 0.3333, 0.0, 0.2446], ["H", 0.1667, 0.1667, 0.2446], ["H", 0.3333, 0.5, 0.2446], ["H", 0.5, 0.8333, 0.2446], ["H", 0.5, 0.3333, 0.2446], ["H", 0.6667, 0.6667, 0.2446], ["H", 0.8333, 0.0, 0.2446], ["H", 0.6667, 0.1667, 0.2446], ["H", 0.8333, 0.5, 0.2446], ["H", 0.0, 0.8333, 0.2446], ["H", 0.0, 0.3333, 0.2446], ["O", 0.6403, 0.0106, 0.6618], ["O", 0.8413, 0.0852, 0.8596], ["Sr", 0.5342, 0.2982, 0.7297], ["Sr", 0.833, 0.9803, 0.6337], ["O", 0.0542, 0.7796, 0.8869], ["Sr", 0.298, 0.7631, 0.7641], ["O", 0.1738, 0.3642, 0.9658], ["Ti", 0.2716, 0.7612, 0.6955], ["O", 0.2796, 0.6851, 0.8472], ["O", 0.371, 0.5844, 0.7832], ["O", 0.8226, 0.0683, 0.7774], ["Ti", 0.2035, 0.4073, 0.7002], ["O", 0.0746, 0.3622, 0.7312], ["O", 0.0044, 0.5511, 0.602], ["O", 0.6543, 0.8719, 0.7102], ["O", 0.8398, 0.1632, 0.9666], ["O", 0.0156, 0.9822, 0.6055], ["O", 0.6319, 0.665, 0.6502], ["O", 0.5285, 0.0043, 0.9672], ["Sr", 0.1438, 0.2026, 0.9284], ["O", 0.5552, 0.4999, 0.7609], ["O", 0.8174, 0.6574, 0.9656], ["O", 0.1763, 0.8462, 0.964], ["O", 0.6331, 0.7687, 0.8844], ["O", 0.0173, 0.3622, 0.8375], ["Sr", 0.5763, 0.1651, 0.6306], ["O", 0.1444, 0.1517, 0.795], ["Sr", 0.5923, 0.0547, 0.793], ["Sr", 0.589, 0.3989, 0.8064], ["Ti", 0.8763, 0.3204, 0.7188], ["O", 0.4201, 0.3825, 0.9173], ["O", 0.7802, 0.8023, 0.7553], ["O", 0.819, 0.6746, 0.6028], ["Sr", 0.0642, 0.7774, 0.625], ["O", 0.5938, 0.3843, 0.6568], ["O", 0.2314, 0.7922, 0.662], ["O", 0.7993, 0.343, 0.8768], ["Sr", 0.4615, 0.7741, 0.6348], ["Sr", 0.9012, 0.9138, 0.8018], ["O", 0.6761, 0.0096, 0.9184], ["O", 0.802, 0.1214, 0.7233], ["Ti", 0.7669, 0.4571, 0.6775], ["Ti", 0.1621, 0.9454, 0.8687], ["O", 0.5232, 0.2021, 0.9222], ["Sr", 0.9552, 0.3229, 0.7851], ["Sr", 0.3803, 0.922, 0.93], ["O", 0.6571, 0.8337, 0.6032], ["O", 0.8351, 0.3944, 0.7492], ["Sr", 0.4827, 0.6392, 0.844], ["Ti", 0.752, 0.9552, 0.889], ["Sr", 0.4751, 0.2638, 0.8787], ["Ti", 0.7384, 0.9432, 0.7462], ["Ti", 0.6254, 0.0271, 0.6976], ["Ti", 0.7928, 0.9945, 0.9481], ["Sr", 0.2835, 0.3436, 0.763], ["Sr", 0.3201, 0.3079, 0.6352], ["Sr", 0.1589, 0.2334, 0.8433], ["O", 0.4227, 0.3811, 0.8406], ["Ti", 0.374, 0.8733, 0.8407], ["O", 0.3507, 0.157, 0.6046], ["Sr", 0.081, 0.5575, 0.8788], ["O", 0.6806, 0.3739, 0.6037], ["O", 0.4678, 0.9615, 0.6034], ["O", 0.5594, 0.8465, 0.7636], ["O", 0.8564, 0.6001, 0.6532], ["O", 0.0035, 0.5059, 0.965], ["O", 0.4064, 0.1738, 0.7765], ["O", 0.257, 0.6488, 0.917], ["O", 0.5008, 0.4853, 0.9673], ["O", 0.9303, 0.4263, 0.6861], ["O", 0.3538, 0.9822, 0.8699], ["Sr", 0.5662, 0.6249, 0.6979], ["O", 0.9749, 0.0051, 0.9651], ["O", 0.3261, 0.1757, 0.9653], ["O", 0.6559, 0.3414, 0.9669], ["O", 0.2968, 0.6376, 0.6027], ["O", 0.8308, 0.1765, 0.6071], ["O", 0.6695, 0.8316, 0.9665], ["O", 0.6732, 0.2336, 0.7002], ["O", 0.0501, 0.3745, 0.9176], ["O", 0.7287, 0.5302, 0.7077], ["O", 0.555, 0.9184, 0.8362], ["Ti", 0.6754, 0.5541, 0.6286], ["O", 0.3358, 0.9236, 0.8057], ["Sr", 0.9182, 0.6758, 0.7408], ["Ti", 0.486, 0.3132, 0.9458], ["O", 0.8876, 0.9715, 0.9156], ["O", 0.1613, 0.3244, 0.6045], ["O", 0.4325, 0.9324, 0.71], ["O", 0.1438, 0.7113, 0.7236], ["Sr", 0.783, 0.2923, 0.9301], ["Sr", 0.497, 0.6369, 0.931], ["Sr", 0.0261, 0.398, 0.6329], ["O", 0.3452, 0.3743, 0.713], ["O", 0.1375, 0.3107, 0.6692], ["O", 0.7395, 0.2728, 0.8173], ["O", 0.1876, 0.1089, 0.8846], ["Sr", 0.9794, 0.8052, 0.9345], ["O", 0.3175, 0.6091, 0.6924], ["Ti", 0.2302, 0.0305, 0.7939], ["O", 0.1236, 0.9667, 0.8322], ["Ti", 0.566, 0.6635, 0.7755], ["Ti", 0.1542, 0.5122, 0.9439], ["Ti", 0.8318, 0.2549, 0.8489], ["O", 0.51, 0.4997, 0.6044], ["O", 0.3318, 0.6556, 0.9667], ["O", 0.1016, 0.8825, 0.7739], ["O", 0.6576, 0.6773, 0.8076]]}, "structure_after_r2scan": {"lattice_angstrom": [[9.228, 5.328, 0.0], [-9.228, 5.328, 0.0], [0.0, 0.0, 48.127]], "sites_fractional": [["Si", 0.9978, 0.5074, 0.5692], ["Si", 0.1686, 0.8332, 0.5594], ["Si", 0.0059, 0.0002, 0.5716], ["Si", 0.1654, 0.3314, 0.5708], ["Si", 0.3287, 0.6604, 0.5701], ["Si", 0.3366, 0.1664, 0.5709], ["Si", 0.4999, 0.4993, 0.5696], ["Si", 0.6645, 0.8332, 0.5696], ["Si", 0.4939, 0.9887, 0.5703], ["Si", 0.6681, 0.3412, 0.5702], ["Si", 0.8278, 0.6647, 0.5683], ["Si", 0.8324, 0.1693, 0.5725], ["C", 0.1673, 0.6662, 0.5548], ["C", 0.3347, 0.001, 0.5557], ["C", 0.1685, 0.1656, 0.5574], ["C", 0.3322, 0.4969, 0.5568], ["C", 0.4966, 0.8281, 0.556], ["C", 0.4995, 0.3332, 0.5565], ["C", 0.6645, 0.6669, 0.556], ["C", 0.8367, 0.0025, 0.5583], ["C", 0.6632, 0.1659, 0.5589], ["C", 0.8319, 0.502, 0.5553], ["C", 0.9987, 0.8315, 0.5564], ["C", 0.9989, 0.3363, 0.558], ["Si", 0.1671, 0.6656, 0.5158], ["Si", 0.3348, 0.0014, 0.5162], ["Si", 0.167, 0.1671, 0.518], ["Si", 0.3338, 0.4993, 0.5176], ["Si", 0.4997, 0.8321, 0.5173], ["Si", 0.4995, 0.3335, 0.5175], ["Si", 0.6653, 0.6659, 0.5171], ["Si", 0.8345, 0.0016, 0.5183], ["Si", 0.6664, 0.1663, 0.5184], ["Si", 0.8322, 0.4994, 0.5168], ["Si", 0.9987, 0.833, 0.5162], ["Si", 0.9991, 0.3332, 0.5182], ["C", 0.1667, 0.5, 0.5041], ["C", 0.3333, 0.8333, 0.5041], ["C", 0.1667, 1.0, 0.5041], ["C", 0.3333, 0.3333, 0.5041], ["C", 0.5, 0.6667, 0.5041], ["C", 0.5, 0.1667, 0.5041], ["C", 0.6667, 0.5, 0.5041], ["C", 0.8333, 0.8333, 0.5041], ["C", 0.6667, 1.0, 0.5041], ["C", 0.8333, 0.3333, 0.5041], ["C", 0.0, 0.6667, 0.5041], ["C", 0.0, 0.1667, 0.5041], ["Si", 0.1667, 0.5, 0.4648], ["Si", 0.3333, 0.8333, 0.4648], ["Si", 0.1667, 1.0, 0.4648], ["Si", 0.3333, 0.3333, 0.4648], ["Si", 0.5, 0.6667, 0.4648], ["Si", 0.5, 0.1667, 0.4648], ["Si", 0.6667, 0.5, 0.4648], ["Si", 0.8333, 0.8333, 0.4648], ["Si", 0.6667, 1.0, 0.4648], ["Si", 0.8333, 0.3333, 0.4648], ["Si", 0.0, 0.6667, 0.4648], ["Si", 0.0, 0.1667, 0.4648], ["C", 0.1667, 0.6667, 0.4517], ["C", 0.3333, 0.0, 0.4517], ["C", 0.1667, 0.1667, 0.4517], ["C", 0.3333, 0.5, 0.4517], ["C", 0.5, 0.8333, 0.4517], ["C", 0.5, 0.3333, 0.4517], ["C", 0.6667, 0.6667, 0.4517], ["C", 0.8333, 0.0, 0.4517], ["C", 0.6667, 0.1667, 0.4517], ["C", 0.8333, 0.5, 0.4517], ["C", 0.0, 0.8333, 0.4517], ["C", 0.0, 0.3333, 0.4517], ["Si", 0.1667, 0.6667, 0.4125], ["Si", 0.3333, 0.0, 0.4125], ["Si", 0.1667, 0.1667, 0.4125], ["Si", 0.3333, 0.5, 0.4125], ["Si", 0.5, 0.8333, 0.4125], ["Si", 0.5, 0.3333, 0.4125], ["Si", 0.6667, 0.6667, 0.4125], ["Si", 0.8333, 0.0, 0.4125], ["Si", 0.6667, 0.1667, 0.4125], ["Si", 0.8333, 0.5, 0.4125], ["Si", 0.0, 0.8333, 0.4125], ["Si", 0.0, 0.3333, 0.4125], ["C", 1.0, 0.5, 0.3995], ["C", 0.1667, 0.8333, 0.3995], ["C", 0.0, 0.0, 0.3995], ["C", 0.1667, 0.3333, 0.3995], ["C", 0.3333, 0.6667, 0.3995], ["C", 0.3333, 0.1667, 0.3995], ["C", 0.5, 0.5, 0.3995], ["C", 0.6667, 0.8333, 0.3995], ["C", 0.5, 1.0, 0.3995], ["C", 0.6667, 0.3333, 0.3995], ["C", 0.8333, 0.6667, 0.3995], ["C", 0.8333, 0.1667, 0.3995], ["Si", 1.0, 0.5, 0.3601], ["Si", 0.1667, 0.8333, 0.3601], ["Si", 0.0, 0.0, 0.3601], ["Si", 0.1667, 0.3333, 0.3601], ["Si", 0.3333, 0.6667, 0.3601], ["Si", 0.3333, 0.1667, 0.3601], ["Si", 0.5, 0.5, 0.3601], ["Si", 0.6667, 0.8333, 0.3601], ["Si", 0.5, 1.0, 0.3601], ["Si", 0.6667, 0.3333, 0.3601], ["Si", 0.8333, 0.6667, 0.3601], ["Si", 0.8333, 0.1667, 0.3601], ["C", 0.1667, 0.6667, 0.347], ["C", 0.3333, 0.0, 0.347], ["C", 0.1667, 0.1667, 0.347], ["C", 0.3333, 0.5, 0.347], ["C", 0.5, 0.8333, 0.347], ["C", 0.5, 0.3333, 0.347], ["C", 0.6667, 0.6667, 0.347], ["C", 0.8333, 0.0, 0.347], ["C", 0.6667, 0.1667, 0.347], ["C", 0.8333, 0.5, 0.347], ["C", 0.0, 0.8333, 0.347], ["C", 0.0, 0.3333, 0.347], ["H", 0.1667, 0.6667, 0.3248], ["H", 0.3333, 0.0, 0.3248], ["H", 0.1667, 0.1667, 0.3248], ["H", 0.3333, 0.5, 0.3248], ["H", 0.5, 0.8333, 0.3248], ["H", 0.5, 0.3333, 0.3248], ["H", 0.6667, 0.6667, 0.3248], ["H", 0.8333, 0.0, 0.3248], ["H", 0.6667, 0.1667, 0.3248], ["H", 0.8333, 0.5, 0.3248], ["H", 0.0, 0.8333, 0.3248], ["H", 0.0, 0.3333, 0.3248], ["Si", 0.9998, 0.5026, 0.9996], ["Si", 0.1703, 0.8356, 0.998], ["Si", 0.9978, 0.9991, 0.9999], ["Si", 0.17, 0.3393, 1.0], ["Si", 0.334, 0.6656, 0.0001], ["Si", 0.332, 0.1657, 0.0003], ["Si", 0.5002, 0.4966, 0.0007], ["Si", 0.6634, 0.829, 0.0018], ["Si", 0.5054, 0.0024, 0.9996], ["Si", 0.6668, 0.3352, 0.0006], ["Si", 0.8299, 0.6646, 0.9984], ["Si", 0.8345, 0.1673, 0.0015], ["C", 0.1671, 0.6677, 0.0124], ["C", 0.3353, 0.001, 0.0123], ["C", 0.165, 0.1677, 0.012], ["C", 0.3354, 0.5006, 0.0136], ["C", 0.4993, 0.8325, 0.0133], ["C", 0.4986, 0.3305, 0.0138], ["C", 0.6657, 0.6648, 0.0134], ["C", 0.8318, 0.9985, 0.0134], ["C", 0.67, 0.17, 0.0133], ["C", 0.834, 0.5012, 0.0126], ["C", 0.0006, 0.8335, 0.0117], ["C", 0.0012, 0.3355, 0.0126], ["Si", 0.1665, 0.667, 0.0518], ["Si", 0.3336, 0.0, 0.0518], ["Si", 0.1664, 0.1668, 0.052], ["Si", 0.3338, 0.5001, 0.0524], ["Si", 0.4994, 0.8327, 0.0524], ["Si", 0.4996, 0.3324, 0.0526], ["Si", 0.6664, 0.6661, 0.0524], ["Si", 0.8328, 0.9994, 0.0526], ["Si", 0.6672, 0.1675, 0.0524], ["Si", 0.8338, 0.5004, 0.052], ["Si", 0.0002, 0.8331, 0.0515], ["Si", 0.0002, 0.3341, 0.0522], ["C", 0.1667, 0.5, 0.0653], ["C", 0.3333, 0.8333, 0.0653], ["C", 0.1667, 1.0, 0.0653], ["C", 0.3333, 0.3333, 0.0653], ["C", 0.5, 0.6667, 0.0653], ["C", 0.5, 0.1667, 0.0653], ["C", 0.6667, 0.5, 0.0653], ["C", 0.8333, 0.8333, 0.0653], ["C", 0.6667, 1.0, 0.0653], ["C", 0.8333, 0.3333, 0.0653], ["C", 0.0, 0.6667, 0.0653], ["C", 0.0, 0.1667, 0.0653], ["Si", 0.1667, 0.5, 0.1046], ["Si", 0.3333, 0.8333, 0.1046], ["Si", 0.1667, 1.0, 0.1046], ["Si", 0.3333, 0.3333, 0.1046], ["Si", 0.5, 0.6667, 0.1046], ["Si", 0.5, 0.1667, 0.1046], ["Si", 0.6667, 0.5, 0.1046], ["Si", 0.8333, 0.8333, 0.1046], ["Si", 0.6667, 1.0, 0.1046], ["Si", 0.8333, 0.3333, 0.1046], ["Si", 0.0, 0.6667, 0.1046], ["Si", 0.0, 0.1667, 0.1046], ["C", 0.1667, 0.6667, 0.1177], ["C", 0.3333, 0.0, 0.1177], ["C", 0.1667, 0.1667, 0.1177], ["C", 0.3333, 0.5, 0.1177], ["C", 0.5, 0.8333, 0.1177], ["C", 0.5, 0.3333, 0.1177], ["C", 0.6667, 0.6667, 0.1177], ["C", 0.8333, 0.0, 0.1177], ["C", 0.6667, 0.1667, 0.1177], ["C", 0.8333, 0.5, 0.1177], ["C", 0.0, 0.8333, 0.1177], ["C", 0.0, 0.3333, 0.1177], ["Si", 0.1667, 0.6667, 0.157], ["Si", 0.3333, 0.0, 0.157], ["Si", 0.1667, 0.1667, 0.157], ["Si", 0.3333, 0.5, 0.157], ["Si", 0.5, 0.8333, 0.157], ["Si", 0.5, 0.3333, 0.157], ["Si", 0.6667, 0.6667, 0.157], ["Si", 0.8333, 0.0, 0.157], ["Si", 0.6667, 0.1667, 0.157], ["Si", 0.8333, 0.5, 0.157], ["Si", 0.0, 0.8333, 0.157], ["Si", 0.0, 0.3333, 0.157], ["C", 1.0, 0.5, 0.1699], ["C", 0.1667, 0.8333, 0.1699], ["C", 0.0, 0.0, 0.1699], ["C", 0.1667, 0.3333, 0.1699], ["C", 0.3333, 0.6667, 0.1699], ["C", 0.3333, 0.1667, 0.1699], ["C", 0.5, 0.5, 0.1699], ["C", 0.6667, 0.8333, 0.1699], ["C", 0.5, 1.0, 0.1699], ["C", 0.6667, 0.3333, 0.1699], ["C", 0.8333, 0.6667, 0.1699], ["C", 0.8333, 0.1667, 0.1699], ["Si", 1.0, 0.5, 0.2093], ["Si", 0.1667, 0.8333, 0.2093], ["Si", 0.0, 0.0, 0.2093], ["Si", 0.1667, 0.3333, 0.2093], ["Si", 0.3333, 0.6667, 0.2093], ["Si", 0.3333, 0.1667, 0.2093], ["Si", 0.5, 0.5, 0.2093], ["Si", 0.6667, 0.8333, 0.2093], ["Si", 0.5, 1.0, 0.2093], ["Si", 0.6667, 0.3333, 0.2093], ["Si", 0.8333, 0.6667, 0.2093], ["Si", 0.8333, 0.1667, 0.2093], ["C", 0.1667, 0.6667, 0.2224], ["C", 0.3333, 0.0, 0.2224], ["C", 0.1667, 0.1667, 0.2224], ["C", 0.3333, 0.5, 0.2224], ["C", 0.5, 0.8333, 0.2224], ["C", 0.5, 0.3333, 0.2224], ["C", 0.6667, 0.6667, 0.2224], ["C", 0.8333, 0.0, 0.2224], ["C", 0.6667, 0.1667, 0.2224], ["C", 0.8333, 0.5, 0.2224], ["C", 0.0, 0.8333, 0.2224], ["C", 0.0, 0.3333, 0.2224], ["H", 0.1667, 0.6667, 0.2446], ["H", 0.3333, 0.0, 0.2446], ["H", 0.1667, 0.1667, 0.2446], ["H", 0.3333, 0.5, 0.2446], ["H", 0.5, 0.8333, 0.2446], ["H", 0.5, 0.3333, 0.2446], ["H", 0.6667, 0.6667, 0.2446], ["H", 0.8333, 0.0, 0.2446], ["H", 0.6667, 0.1667, 0.2446], ["H", 0.8333, 0.5, 0.2446], ["H", 0.0, 0.8333, 0.2446], ["H", 0.0, 0.3333, 0.2446], ["O", 0.6502, 0.0146, 0.6611], ["O", 0.8362, 0.0726, 0.8595], ["Sr", 0.5324, 0.2929, 0.7275], ["Sr", 0.8364, 0.9776, 0.6324], ["O", 0.0633, 0.7729, 0.8865], ["Sr", 0.2888, 0.7353, 0.7656], ["O", 0.1753, 0.3606, 0.9658], ["Ti", 0.2834, 0.771, 0.6961], ["O", 0.2774, 0.6702, 0.8455], ["O", 0.3719, 0.5692, 0.7825], ["O", 0.8122, 0.0515, 0.7776], ["Ti", 0.2117, 0.4148, 0.7007], ["O", 0.0817, 0.3602, 0.7318], ["O", 0.0031, 0.5445, 0.6017], ["O", 0.6717, 0.8766, 0.7083], ["O", 0.8422, 0.157, 0.9664], ["O", 0.0184, 0.98, 0.6049], ["O", 0.6391, 0.6606, 0.6497], ["O", 0.5291, 0.0085, 0.967], ["Sr", 0.1516, 0.1982, 0.9292], ["O", 0.5562, 0.4869, 0.7608], ["O", 0.8171, 0.6581, 0.9653], ["O", 0.1786, 0.8426, 0.9643], ["O", 0.6387, 0.7593, 0.8845], ["O", 0.013, 0.3483, 0.8371], ["Sr", 0.5786, 0.1633, 0.6298], ["O", 0.1369, 0.1423, 0.7951], ["Sr", 0.5832, 0.0439, 0.7904], ["Sr", 0.5891, 0.3876, 0.8058], ["Ti", 0.8862, 0.3235, 0.7196], ["O", 0.429, 0.381, 0.9165], ["O", 0.7729, 0.7884, 0.7551], ["O", 0.8224, 0.6736, 0.6025], ["Sr", 0.0682, 0.7706, 0.6239], ["O", 0.5936, 0.3774, 0.6575], ["O", 0.2359, 0.796, 0.6628], ["O", 0.7956, 0.3331, 0.876], ["Sr", 0.4661, 0.7741, 0.634], ["Sr", 0.8922, 0.9043, 0.8027], ["O", 0.6842, 0.0009, 0.9185], ["O", 0.8018, 0.122, 0.7253], ["Ti", 0.768, 0.4497, 0.6775], ["Ti", 0.1694, 0.9393, 0.8685], ["O", 0.5194, 0.1911, 0.9223], ["Sr", 0.9528, 0.3038, 0.7852], ["Sr", 0.3785, 0.907, 0.9316], ["O", 0.6575, 0.8331, 0.6029], ["O", 0.8495, 0.4012, 0.75], ["Sr", 0.4861, 0.6289, 0.8444], ["Ti", 0.759, 0.9456, 0.8898], ["Sr", 0.4811, 0.2577, 0.879], ["Ti", 0.7333, 0.9313, 0.7456], ["Ti", 0.639, 0.0332, 0.6969], ["Ti", 0.8048, 0.9892, 0.9488], ["Sr", 0.2837, 0.3313, 0.7627], ["Sr", 0.3238, 0.3104, 0.6344], ["Sr", 0.1599, 0.2245, 0.8438], ["O", 0.4224, 0.3697, 0.8397], ["Ti", 0.3728, 0.8582, 0.8387], ["O", 0.3532, 0.1585, 0.6043], ["Sr", 0.0826, 0.5453, 0.879], ["O", 0.6794, 0.3744, 0.6036], ["O", 0.4669, 0.9602, 0.6033], ["O", 0.5505, 0.8292, 0.7612], ["O", 0.8599, 0.5859, 0.6519], ["O", 0.0039, 0.5015, 0.9645], ["O", 0.398, 0.1625, 0.7761], ["O", 0.2601, 0.6355, 0.916], ["O", 0.5003, 0.4803, 0.9671], ["O", 0.9414, 0.4316, 0.6877], ["O", 0.3597, 0.9755, 0.8669], ["Sr", 0.5744, 0.6263, 0.6966], ["O", 0.9813, 0.0016, 0.9651], ["O", 0.3274, 0.174, 0.9653], ["O", 0.6589, 0.3393, 0.9665], ["O", 0.2974, 0.6401, 0.6028], ["O", 0.8312, 0.1755, 0.6068], ["O", 0.6702, 0.8293, 0.9664], ["O", 0.6856, 0.2395, 0.6991], ["O", 0.0482, 0.3639, 0.9176], ["O", 0.7321, 0.5293, 0.7073], ["O", 0.5506, 0.8988, 0.8321], ["Ti", 0.6802, 0.5471, 0.6274], ["O", 0.3267, 0.9071, 0.8043], ["Sr", 0.9207, 0.6712, 0.74], ["Ti", 0.4895, 0.3093, 0.9461], ["O", 0.8971, 0.9634, 0.9152], ["O", 0.1623, 0.3233, 0.6044], ["O", 0.4475, 0.9447, 0.7086], ["O", 0.1561, 0.7237, 0.7241], ["Sr", 0.7769, 0.2752, 0.9306], ["Sr", 0.5, 0.633, 0.9317], ["Sr", 0.0252, 0.3932, 0.6322], ["O", 0.3503, 0.3762, 0.7127], ["O", 0.1467, 0.3201, 0.6696], ["O", 0.7346, 0.255, 0.8167], ["O", 0.1955, 0.1012, 0.885], ["Sr", 0.9859, 0.7977, 0.935], ["O", 0.3273, 0.6177, 0.6939], ["Ti", 0.2221, 0.0197, 0.7939], ["O", 0.122, 0.9596, 0.8323], ["Ti", 0.5679, 0.6512, 0.7747], ["Ti", 0.154, 0.5033, 0.9442], ["Ti", 0.8276, 0.2417, 0.8486], ["O", 0.512, 0.4999, 0.6042], ["O", 0.3308, 0.6553, 0.9661], ["O", 0.0893, 0.8755, 0.7741], ["O", 0.6567, 0.6635, 0.8072]]}, "definitions": "The barrier for holes is the channel's valence edge less the insulator's, and that for electrons is the insulator's conduction edge less the channel's. By our own rule, the glass's valence edge passes over one filled level for every 20 anions, which in oxides usually puts it 0.2 to 0.7 eV under the highest, and with nitrogen can put it further. Its conduction edge passes over up to as many empty levels that are spread over fewer than ten atoms.", "run_times": ["r²SCAN and HSE06 on the channel's crystal (8 atoms): 8 s on 16 vCPUs (Intel Xeon).", "melt, quench and vibrations of the glass with PET-MAD, 6 runs (103 atoms): 1,849 to 2,406 s each on 4 vCPUs (AMD EPYC).", "r²SCAN relaxation of the glass in the DFT code, 6 runs (103 atoms): 170 to 1,278 s each on 16 vCPUs (AMD EPYC, Intel Xeon).", "levels of the glass in the DFT code, once with HSE06 and twice with dielectric-dependent PBE0, 6 runs (103 atoms): 339 to 687 s each on 16 vCPUs (AMD EPYC, Intel Xeon).", "melt and quench of the insulator on the channel with PET-MAD, 10 runs (276 atoms): 1,218 to 10,679 s each on 16 vCPUs (AMD EPYC).", "r²SCAN relaxation of the stack in the DFT code, 10 runs (372 atoms): 248 to 856 s each on 16 vCPUs (AMD EPYC, Intel Xeon)."]}